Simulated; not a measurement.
{"film": "amorphous Ga–Zn oxide (Ga:Zn = 5:1)", "defect": "one added H", "method": "Plane-wave PAW DFT in VASP 6.6.1, with the potentials In_d, Ga_d_GW, Zn, O and H, at 450 eV, in a periodic amorphous cell of about 72 metal atoms, made self-consistent at the one k-point (¼, ¼, ¼). Each run begins with a rough one in PBEsol, which in a charged cell gives a BRMIX warning, as it starts from neutral atoms. Every run is a single point at a structure that r²SCAN relaxed in our DFT code, in a cell that a learned potential had quenched. A defect's structure is a minimum from a search about one site. It needn't be the lowest there, nor its charge the stable one. The cell has one defect for about 100 O, and a uniform background cancels any charge. Its O are matched to the perfect film's by the least movement, which also names any vacant site, and a distance from the defect is from the nearest of that site and its H. r²SCAN and LAK are meta-GGAs, and HSE06 is a screened hybrid. A quadrupole coupling, as NMR sees it, is C_Q = eQV_zz/h, where V_zz is the largest principal value in size of the electric field gradient at the nucleus, with the atoms at rest and no spin. η is that tensor's asymmetry, from 0 to 1, and near 1 the sign of C_Q means little. Q is 2.85783 for ²H, −25.58 for ¹⁷O, 772 for ¹¹⁵In, 107 for ⁷¹Ga and 122 for ⁶⁷Zn, in mb (Pyykkö, Mol. Phys. 116, 1328, 2018), the last good to 8%. The cores are frozen, so their polarisation is left out. The atoms described are any H, any hydroxyl's O, the nearest metal to any H on metal and, where electrons are trapped, the nearby metal or pair of metals whose spheres gain most s electrons in r²SCAN. Beside an H, those must also match the metals that hold the electrons in our DFT code. If that leaves no O or no metal, the most changed one is added, which is that within 4 Å whose 1s level the defect moves most, up or down. In, Ga and Zn count as bonded to O within 2.65, 2.35 and 2.5 Å, and to H within 2.45, 2.2 and 2.25, and H to O within 1.3.", "film's_making": "The film is modelled by 8 cubic, periodic and stoichiometric cells of 174 atoms, with no surface and no hydrogen of their own. A learned potential cooled each from a melt, at 10 K/ps from 1,900 to 700 K, at no pressure. r²SCAN relaxed the cells to zero pressure, though a cube keeps a shear stress of about 1 GPa, and aged them: it put a vacancy (neutral, and +2) or a proton at each O, or a hydride beside each metal atom, relaxed, undid that and relaxed again, and kept any form that was over 0.04 eV lower with no O–O or metal–metal bond. A wider search can still find lower ones. A sputtered or ALD film isn't made so, and its structure may differ.", "known_errors": "Against PySCF's r²SCAN with all electrons in 11 small molecules, the gradients at In, Ga and Zn were on average 10 to 12% too small with the usual potentials, and 2 to 4% with semicore ones, which free the next s and p shells. With either they were about 4% too small at O, and 3% too large at H. In four cells of amorphous InGaZnO₄, semicore potentials raised In's by 10%, Ga's by 9% and Zn's by 4%. No value here is corrected for that. In five defects' cells with the usual potentials, a cutoff of 600 eV or four k-points moved an element's in r²SCAN by under 1% on average. No larger cell was tried, and no second code has repeated a film.", "lab_check": "Against seven measured couplings of Zn, Ga and O in crystalline oxides and hydroxides, r²SCAN's median miss was 20%, which misses our bar of 15%, LAK's 20% and HSE06's 18%. r²SCAN's were 20 to 26% too small at three Ga, 43% at the one Zn, and up to 17% too large at three O. With semicore potentials, which we tried afterwards, its median miss was 18%. We found none at In or H, or in a film.", "series": "Quadrupole couplings: added H atoms in amorphous Ga–Zn oxide (Ga:Zn = 5:1)", "cell": {"name": "cell 7, site 93", "atoms_with_no_defect": "Ga60 Zn12 O102", "side_Å": 12.86, "film's_density_g/cm³": 5.2}, "charge": "−1", "hydrogen_is": "H on metal", "atoms_within_4_Å_of_the_defect_or_described_below,_by_their_numbers_in_this_cell,_xyz_in_Å": "H 174: 0.00 0.00 0.00; Ga 59: -1.38 0.97 -0.04; Ga 8: 1.53 0.00 -0.97; O 93: 2.19 0.94 0.54; O 124: 0.38 -0.61 -2.34; O 173: -2.18 -0.43 -1.18; O 130: -0.47 2.37 0.83; Ga 45: -1.05 -1.72 -1.90; Ga 46: 1.25 2.38 1.29; O 73: -2.72 0.60 1.22; O 121: -0.52 -0.34 2.99; O 114: 2.74 -1.43 -0.79; O 79: -0.85 -3.04 -0.59; O 101: 1.93 1.41 -2.17; O 113: 1.09 -2.74 1.77; O 135: -2.53 2.41 -0.58; Ga 18: -0.22 -2.11 2.87; Zn 69: 2.77 -2.17 1.04; Ga 31: 0.72 0.76 -3.65; O 153: -2.01 -2.37 2.22; O 125: -0.61 2.04 -3.24; Ga 22: -3.09 -0.84 2.24", "about_this_form": ["This form came from a search for H on metal, which usually isn't the lowest at this charge: in r²SCAN a hydroxyl beside a metal–metal bond is often lower.", "The film doesn't go back once this defect is undone, so its changes include a lasting rearrangement."], "nuclei": [{"nucleus": "²H of atom 174", "is": "an H on metal", "neighbours_(and_how_many_O_each_metal_has)": "Ga at 1.68 Å (4 O), Ga at 1.81 Å (4 O); nearest O at 2.44 and 2.45 Å", "C_Q_MHz": {"r²SCAN": 0.067, "LAK": 0.07, "HSE06": 0.07}, "η": {"r²SCAN": 0.14, "LAK": 0.13, "HSE06": 0.16}}, {"nucleus": "¹⁷O of atom 124", "is": "the most changed O within 4 Å", "neighbours_(and_how_many_O_each_metal_has)": "Ga at 1.86 Å (4 O), Ga at 1.89 Å (4 O), Ga at 1.93 Å (5 O)", "from_the_defect_Å": 2.45, "in_the_perfect_film": "Ga at 1.80 Å (4 O), Ga at 1.89 Å (4 O), Ga at 1.95 Å (5 O)", "moved_from_there_Å": 1.53, "in_the_perfect_film_in_r²SCAN": {"C_Q_MHz": 5.23, "η": 0.17}, "C_Q_MHz": {"r²SCAN": 5.95, "LAK": 5.65, "HSE06": 6.1}, "η": {"r²SCAN": 0.35, "LAK": 0.36, "HSE06": 0.36}}, {"nucleus": "⁷¹Ga of atom 59", "is": "the nearest metal to an H on metal", "neighbours": "O at 1.88, 1.89, 1.93 and 1.98 Å; H at 1.68 Å; nearest metal Ga at 2.78 Å", "from_the_defect_Å": 1.68, "in_the_perfect_film": "O at 1.87, 1.93, 1.95, 1.95 and 1.95 Å; nearest metal Ga at 2.75 Å", "moved_from_there_Å": 0.24, "in_the_perfect_film_in_r²SCAN": {"C_Q_MHz": 24.3, "η": 0.54}, "C_Q_MHz": {"r²SCAN": 23.8, "LAK": 23.7, "HSE06": 24.4}, "η": {"r²SCAN": 0.1, "LAK": 0.1, "HSE06": 0.09}}], "other_atoms_within_4_Å": {"columns": "the atom (and its neighbours), its distance from the defect in Å, C_Q in MHz in the perfect film in r²SCAN, the same here in r²SCAN, LAK and HSE06, and η here in r²SCAN", "rows": ["Ga 8 (4 O and 1 H, was 4 O) 1.81 13.1 14.7 14.8 15.6 0.99", "O 93 (Ga3) 2.44 5.00 5.27 4.89 5.49 0.15", "O 173 (Ga3) 2.52 4.54 5.25 4.92 5.46 0.28", "O 130 (Ga3) 2.55 5.29 4.68 4.29 4.87 0.65", "Ga 45 (4 O) 2.77 18.8 22.2 22.2 22.8 0.48", "Ga 46 (4 O) 2.98 -14.3 -12.8 -12.7 -13.5 0.71", "O 73 (Ga3) 3.04 5.59 4.93 4.63 5.11 0.52", "O 121 (Ga2) 3.06 -4.80 -4.48 -4.13 -4.70 0.93", "O 114 (Ga2Zn) 3.19 5.16 5.12 4.80 5.28 0.46", "O 79 (Ga2Zn) 3.21 6.50 6.25 5.87 6.43 0.57", "O 101 (Ga3) 3.23 6.63 4.84 4.49 5.06 0.47", "O 113 (GaZn2) 3.44 4.74 4.70 4.35 4.86 0.65", "O 135 (Ga3) 3.55 3.59 3.56 3.44 3.61 0.18", "Ga 18 (4 O) 3.57 -19.1 -19.7 -19.6 -20.6 0.73", "Zn 69 (4 O) 3.67 -13.7 -13.1 -13.2 -13.5 0.77", "Ga 31 (5 O) 3.80 29.0 17.8 17.9 18.2 0.81", "O 153 (Ga3) 3.82 4.88 5.00 4.63 5.22 0.57", "O 125 (Ga2Zn) 3.88 5.18 5.42 5.04 5.61 0.48", "Ga 22 (4 O) 3.90 23.7 25.6 25.8 26.6 0.14"]}, "run_times": ["r²SCAN ground state, with core levels and field gradients, in VASP, 2 runs (174 to 175 atoms): 765 to 826 s each on 16 vCPUs (AMD EPYC).", "LAK ground state, with core levels and field gradients, in VASP (175 atoms): 717 s on 16 vCPUs (Intel Xeon).", "HSE06 ground state, with core levels and field gradients, in VASP (175 atoms): 3,924 s on 16 vCPUs (AMD EPYC)."]}